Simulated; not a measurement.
{"formula": "LaSn3S6", "space_group": "P2_1/m", "property": "band gap", "method": {"name": "HSE06, without phonons or spin–orbit coupling, but for the values that name the coupling", "program": "dft", "known_error": "In our tests HSE06 closed several narrow gaps, of up to 0.3 eV, and an optical one of 0.75 eV. A zero can also be false where the real crystal has a lower symmetry."}, "notes": ["The calculation keeps the crystal's symmetry, so it could miss a gap that needs orbitals or charges to order, or atoms to pair."], "values": {"band_gap_eV": 0.0, "band_gap_with_spin_orbit_eV": 0.0}, "structure": {"cell": {"a": 11.379, "b": 3.951, "c": 11.725, "beta": 114.98}, "sites": [["La", "2e", 0.1522, 0.25, 0.4169], ["Sn", "2e", 0.216, 0.25, 0.7701], ["Sn", "2e", 0.4737, 0.25, 0.3412], ["Sn", "2e", 0.8711, 0.25, 0.9883], ["S", "2e", 0.2397, 0.25, 0.1673], ["S", "2e", 0.4075, 0.25, 0.7073], ["S", "2e", 0.6491, 0.25, 0.5713], ["S", "2e", 0.6905, 0.25, 0.0732], ["S", "2e", 0.8801, 0.25, 0.4068], ["S", "2e", 0.9982, 0.25, 0.7707]], "relaxed_in": "r²SCAN+rVV10", "starting_structure": "a calculated one from the Alexandria database"}, "ground_state": {"method": "r²SCAN+rVV10", "program": "dft", "energy_above_hull_meV_per_atom": 89, "band_gap_eV": 0.0, "band_gap_with_spin_orbit_eV": 0.0, "magnetic_order": "none"}, "notes_on_the_results": {"notes": ["When HSE06 is made self-consistent with spin–orbit coupling, there is still no gap."]}, "run_times": {"this_property": ["HSE06 single point with band energies (20 atoms, 48 k-points, bands at 9 k-points): 30 s on 32 vCPUs (AMD EPYC).", "r²SCAN+SOC single point with band energies (20 atoms, 70 k-points, with a search for the band edges over many further k-points): 63 s on 16 vCPUs (AMD EPYC).", "HSE06+SOC single point with band energies (20 atoms, 48 k-points, bands at 3 k-points): 9.6 min on 16 vCPUs (AMD EPYC).", "r²SCAN single point (20 atoms, 24 k-points): 16 s on 4 vCPUs (AMD EPYC).", "r²SCAN single point (20 atoms, 192 k-points): 21 s on 16 vCPUs (AMD EPYC).", "r²SCAN single point with band energies (20 atoms, 100 k-points, bands at 167 k-points): 28 s on 16 vCPUs (AMD EPYC).", "Together these used 3.3 vCPU-hours."]}}